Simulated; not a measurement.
{"formula": "Tl5PuSe4", "space_group": "C2/m", "property": "relaxed structure and formation energy", "method": {"name": "r²SCAN+rVV10", "program": "dft", "known_error": "On compounds of Pa to Cm in our tests, with or without rVV10, it missed over 50 measured formation enthalpies by 0.07 to 0.08 eV per atom and 147 volumes by 2.2% on average."}, "notes": ["A learned potential took the relaxation's first steps, and DFT finished it. No distortion of lower symmetry was looked for, except any that an order of spins or orbitals brings, so the crystal may be unstable against one.", "The values with spin–orbit coupling rest on a further run, with no atom moved and the spins started along c. All the others leave it out. With Pa to Cm we haven't tested the coupling's effect on the formation energy against measurement, and it can differ much between functionals and between programs.", "The hull is built from a list of measured and predicted phases of these elements, in the same method. Most of those were relaxed by a learned potential and then loosely by DFT, which in a few left the potential's cell as it was.", "In our tests the cohesive energies of Th to Cm missed by up to 1 eV per atom.", "Without spin–orbit coupling, which lowers free atoms of Tl, Pb, Bi and Po, the cohesive energy is too high.", "The density takes Pu's mass number as 244.", "A label such as Tl1 counts that element's sites, in the structure's order.", "Our list of phases has no other structure of this formula, so none was compared.", "A partly filled 5f shell has several states in r²SCAN, and a calculation can end in one that is up to 0.1 eV per atom above the lowest, with another gap and another ranking of the magnetic orders.", "The moments on plutonium are the spins alone, without the orbital moment, which opposes the spin and is usually as large or larger. The real moments on plutonium, and their order, may be quite different, or they may vanish. With five 5f electrons plutonium's real moment is about 1 μB at most, and with six it is zero, so a larger spin here doesn't mean a larger real moment.", "Plutonium has no stable isotope, so this crystal is radioactive.", "Its band edges weren't searched for again with spin–orbit coupling, so its gap with that may be too wide. Its two gaps alone don't show whether spin–orbit coupling has inverted the bands.", "With spin–orbit coupling a gap in r²SCAN+rVV10 is usually too narrow, unless the bands are inverted, so it needn't be nearer the real one than the gap without.", "r²SCAN+rVV10 can choose the wrong magnetic order, or give one to a crystal that really has none."], "values": {"formation_energy_eV_per_atom": -0.797, "energy_above_hull_meV_per_atom": 16, "cohesive_energy_eV_per_atom": 3.42, "band_gap_eV": 0.43, "gap_is_direct": false, "least_direct_gap_eV": 0.44, "density_g_per_cm3": 8.54, "volume_Å3_per_atom": 30.77, "magnetic_order": "antiferromagnetic", "kind_of_order_is_decided_in_this_method": true, "net_moment_μB_per_formula_unit": 0.0, "formation_energy_with_spin_orbit_eV_per_atom": -0.734, "band_gap_with_spin_orbit_eV": 0.14, "dimensions_of_bonding": 3, "is_polar": false, "nearest_neighbours_Å": {"Pu–Se": 2.91, "Tl–Se": 2.93}, "neighbours": {"Tl1": "4 Se at 3.29 Å and 4 Tl at 3.51 Å", "Tl2": "3 Se (1 at 2.93 and 2 at 3.04 Å) and 4 Tl (2 at 3.56 and 2 at 3.78 Å)", "Tl3": "4 Se (2 at 3.00, 1 at 3.17 and 1 at 3.42 Å) and 4 Tl (2 at 3.51 and 2 at 3.78 Å) [1 more Se at 3.94 Å]", "Pu": "6 Se (2 at 2.91 and 4 at 2.94 Å) [PuSe₆ octahedron, angles 84 to 96°]", "Se1": "1 Pu at 2.91 Å and 5 Tl (2 at 3.00, 2 at 3.04 and 1 at 3.17 Å)", "Se2": "4 Tl (1 at 2.93, 2 at 3.29 and 1 at 3.42 Å) and 2 Pu at 2.94 Å"}, "lowest_mixture_of_other_formulas": [{"formula": "Tl2Se", "space_group": "P3", "share_of_atoms": 0.6, "formation_energy_eV_per_atom": -0.424, "structure_is_by_analogy": true}, {"formula": "TlPuSe2", "space_group": "R-3m", "share_of_atoms": 0.4, "formation_energy_eV_per_atom": -1.394, "structure_is_from": "Alexandria"}], "energy_above_that_mixture_meV_per_atom": 16}, "structure": {"cell": {"a": 18.636, "b": 4.358, "c": 8.414, "beta": 115.79}, "sites": [["Tl", "2a", 0, 0, 0], ["Tl", "4i", 0.2918, 0, 0.1857], ["Tl", "4i", 0.3511, 0, 0.7203], ["Pu", "2c", 0, 0, 0.5], ["Se", "4i", 0.1622, 0, 0.5352], ["Se", "4i", 0.4581, 0, 0.2399]], "relaxed_in": "r²SCAN+rVV10", "before_relaxation": {"source": "a calculated one from the Alexandria database", "space_group": "C2/m", "cell": {"a": 19.138, "b": 4.328, "c": 8.652, "beta": 112.19}, "sites": [["Tl", "2a", 0, 0, 0], ["Tl", "4i", 0.3072, 0, 0.1853], ["Tl", "4i", 0.347, 0, 0.703], ["Pu", "2c", 0, 0, 0.5], ["Se", "4i", 0.1597, 0, 0.5467], ["Se", "4i", 0.4724, 0, 0.2581]]}}, "notes_on_the_results": {"notes": ["Through its 4 Se, Tl1 shares edges with 2 Tl and 2 Pu, and corners with 8 Tl (Tl–Se–Tl 63 to 115°) and 4 Pu. Through its 3 Se, Tl2 shares edges with 1 Tl and 2 Pu, and corners with 9 Tl (Tl–Se–Tl 75 to 177°). Through its 4 Se, Tl3 shares edges with 3 Tl and 2 Pu, and corners with 9 Tl (Tl–Se–Tl 63 to 177°) and 1 Pu. Through its 6 Se, Pu shares edges with 10 Tl and 2 Pu, and corners with 6 Tl.", "The formation energy is relative to hcp Tl, distorted δ-Pu (not its usual form, antiferromagnetic in r²SCAN+rVV10, unlike the real metal) and trigonal Se.", "Its gap is called direct or indirect in the zone of the magnetic cell, which is twice as large as the crystal's primitive cell and folds its bands. r²SCAN puts the filled 5f levels of plutonium too high and the empty ones too low, so the real gap may be much wider than r²SCAN's."]}, "run_times": {"relaxation_and_ground_state": ["The learned potential PET-OMat, first guess at the structure, which DFT may not use (10 atoms): 11 s on 4 vCPUs (AMD EPYC).", "r²SCAN+rVV10 single point, 2 runs (10 atoms, spin-polarised): 70 s (48 k-points, light settings) and 1.9 min (36 k-points) on 4 vCPUs (Intel Xeon).", "r²SCAN+rVV10 single point, 20 runs (spin-polarised): from 18 s (10 atoms, 96 k-points, light settings) to 3.6 min (40 atoms, 20 k-points, light settings) on 16 vCPUs, summing to 23 min.", "r²SCAN+rVV10 relaxation, 5 runs (spin-polarised): from 1.8 min (10 atoms, 64 k-points, 3 steps) to 8.4 min (10 atoms, 60 k-points, 15 steps) on 16 vCPUs, summing to 23 min.", "r²SCAN+rVV10 single point with band energies, 3 runs (20 atoms, spin-polarised): from 1.9 min (3×3×3 k-mesh, bands at 14 k-points) to 7.2 min (80 k-points, bands at 144 k-points) on 16 vCPUs (Intel Xeon), summing to 15 min.", "r²SCAN+rVV10+SOC single point with band energies (20 atoms, 3×3×3 k-mesh, bands at 14 k-points): 9.4 min on 16 vCPUs (AMD EPYC).", "Together these used 19 vCPU-hours."]}}